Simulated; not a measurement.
{"material": "amorphous Ba₀.₇B₀.₃O₁.₁₅ on 4H-SiC", "family": "amorphous insulators on GaN and silicon carbide", "design": {"channel": "4H-SiC", "host": "Ba", "guest": "B", "share": 0.3, "nitrogen": 0}, "what": "one periodic stack of amorphous Ba₀.₇B₀.₃O₁.₁₅ and 4H-SiC(0001), with two interfaces", "formula": "Ba28B12C120H24O58Si120", "method": "Quenched from the melt with the learned potential PET-MAD, and partly relaxed in r²SCAN with the channel's inner planes held. The barriers use this stack's line-up, HSE06 edges for the channel, and dielectric-dependent PBE0 edges for the vibrating glass. The channel is two mirrored halves, whose backs are capped with hydrogen and face each other across a gap.", "check_against_measurements": {"summary": "Barriers for holes were compared with 18 photoemission values from three groups, mostly of simple oxides on GaN. A change of insulator within one group's values was 0.63 eV off, against 1.03 eV for predicting no change, but among the metal oxides alone it was hardly better than predicting no change. Barriers for electrons failed the same check (1.6 eV off, no better than no change), and oxynitrides, the interface's own dipole and the other properties are unchecked.", "properties": {"barrier for holes": {"bar": "missed, with an error in a change of 0.63 eV, where 0.5 was allowed and predicting no change gives 1.03", "least_change_taken_as_resolved": "0.65 eV"}}, "failed": {"barrier for electrons": "an error in a change of 1.63 eV, against a bar of 0.50 and 1.60 for predicting no change"}}, "known_limit": "Against 12 measured cases on GaN and SiC, ten of this method's conduction edges were within about 0.8 eV, as often high as low. MgO's was about 3 eV too low, and that of an oxide of Al and Ti 1.5 eV too high. So a change in the barrier for electrons between insulators was no better than predicting none.", "caveats": ["By our own rule, a cell is partly crystallised if its cations' strongest Bragg peak is over half a perfect crystal's. Glassy ones have 0.15 to 0.4 of it, and some lie between.", "The hybrid's gaps of these glasses can miss those of real films by about 2 eV either way. Silica's is 9.9 eV against a measured 8.9 (Afanas'ev and Stesmans, 2000), and MgO's barriers on GaN are 2.3 eV for holes and 0.1 for electrons, against a measured 1.2 and 2.8 (Supardan and colleagues, 2019)."], "quench_ps": 13.8, "partly_crystallised": false, "strongest_bragg_peak_of_the_cations": 0.199, "barriers_ev": {"electrons": -0.148, "holes": 2.083}, "r2scan_gap_at_one_k_point_ev": 1.054, "largest_force_left_ev_angstrom": 0.725, "structure_from_learned_potential": {"lattice_angstrom": [[9.228, 5.328, 0.0], [-9.228, 5.328, 0.0], [0.0, 0.0, 50.316]], "sites_fractional": [["Si", 0.0018, 0.5002, 0.5466], ["Si", 0.1633, 0.8303, 0.5437], ["Si", 0.9996, 0.0003, 0.5365], ["Si", 0.1633, 0.3283, 0.546], ["Si", 0.3355, 0.6727, 0.5458], ["Si", 0.3343, 0.1623, 0.5439], ["Si", 0.4969, 0.5006, 0.5473], ["Si", 0.6696, 0.8343, 0.5472], ["Si", 0.4974, 0.0024, 0.5436], ["Si", 0.662, 0.3346, 0.5467], ["Si", 0.8359, 0.6674, 0.5449], ["Si", 0.8312, 0.1703, 0.5466], ["C", 0.166, 0.6668, 0.5322], ["C", 0.3293, 0.9962, 0.531], ["C", 0.169, 0.1655, 0.5317], ["C", 0.3308, 0.5001, 0.5335], ["C", 0.5048, 0.8374, 0.5328], ["C", 0.4962, 0.3332, 0.5327], ["C", 0.6675, 0.6668, 0.5337], ["C", 0.8332, 0.0024, 0.5326], ["C", 0.6653, 0.1691, 0.5327], ["C", 0.833, 0.4998, 0.5333], ["C", 0.9988, 0.8326, 0.5309], ["C", 0.9991, 0.3324, 0.5329], ["Si", 0.1667, 0.6661, 0.4949], ["Si", 0.333, 0.9991, 0.4941], ["Si", 0.1682, 0.1678, 0.4938], ["Si", 0.3327, 0.5003, 0.4957], ["Si", 0.5009, 0.8336, 0.4952], ["Si", 0.4998, 0.3338, 0.4952], ["Si", 0.6659, 0.6659, 0.4956], ["Si", 0.832, 0.0004, 0.4943], ["Si", 0.6669, 0.1679, 0.4951], ["Si", 0.8328, 0.4993, 0.4954], ["Si", 0.9995, 0.8321, 0.4933], ["Si", 0.9998, 0.3339, 0.4954], ["C", 0.1667, 0.5, 0.4822], ["C", 0.3333, 0.8333, 0.4822], ["C", 0.1667, 1.0, 0.4822], ["C", 0.3333, 0.3333, 0.4822], ["C", 0.5, 0.6667, 0.4822], ["C", 0.5, 0.1667, 0.4822], ["C", 0.6667, 0.5, 0.4822], ["C", 0.8333, 0.8333, 0.4822], ["C", 0.6667, 1.0, 0.4822], ["C", 0.8333, 0.3333, 0.4822], ["C", 0.0, 0.6667, 0.4822], ["C", 0.0, 0.1667, 0.4822], ["Si", 0.1667, 0.5, 0.4446], ["Si", 0.3333, 0.8333, 0.4446], ["Si", 0.1667, 1.0, 0.4446], ["Si", 0.3333, 0.3333, 0.4446], ["Si", 0.5, 0.6667, 0.4446], ["Si", 0.5, 0.1667, 0.4446], ["Si", 0.6667, 0.5, 0.4446], ["Si", 0.8333, 0.8333, 0.4446], ["Si", 0.6667, 1.0, 0.4446], ["Si", 0.8333, 0.3333, 0.4446], ["Si", 0.0, 0.6667, 0.4446], ["Si", 0.0, 0.1667, 0.4446], ["C", 0.1667, 0.6667, 0.432], ["C", 0.3333, 0.0, 0.432], ["C", 0.1667, 0.1667, 0.432], ["C", 0.3333, 0.5, 0.432], ["C", 0.5, 0.8333, 0.432], ["C", 0.5, 0.3333, 0.432], ["C", 0.6667, 0.6667, 0.432], ["C", 0.8333, 0.0, 0.432], ["C", 0.6667, 0.1667, 0.432], ["C", 0.8333, 0.5, 0.432], ["C", 0.0, 0.8333, 0.432], ["C", 0.0, 0.3333, 0.432], ["Si", 0.1667, 0.6667, 0.3945], ["Si", 0.3333, 0.0, 0.3945], ["Si", 0.1667, 0.1667, 0.3945], ["Si", 0.3333, 0.5, 0.3945], ["Si", 0.5, 0.8333, 0.3945], ["Si", 0.5, 0.3333, 0.3945], ["Si", 0.6667, 0.6667, 0.3945], ["Si", 0.8333, 0.0, 0.3945], ["Si", 0.6667, 0.1667, 0.3945], ["Si", 0.8333, 0.5, 0.3945], ["Si", 0.0, 0.8333, 0.3945], ["Si", 0.0, 0.3333, 0.3945], ["C", 1.0, 0.5, 0.3821], ["C", 0.1667, 0.8333, 0.3821], ["C", 0.0, 0.0, 0.3821], ["C", 0.1667, 0.3333, 0.3821], ["C", 0.3333, 0.6667, 0.3821], ["C", 0.3333, 0.1667, 0.3821], ["C", 0.5, 0.5, 0.3821], ["C", 0.6667, 0.8333, 0.3821], ["C", 0.5, 1.0, 0.3821], ["C", 0.6667, 0.3333, 0.3821], ["C", 0.8333, 0.6667, 0.3821], ["C", 0.8333, 0.1667, 0.3821], ["Si", 1.0, 0.5, 0.3445], ["Si", 0.1667, 0.8333, 0.3445], ["Si", 0.0, 0.0, 0.3445], ["Si", 0.1667, 0.3333, 0.3445], ["Si", 0.3333, 0.6667, 0.3445], ["Si", 0.3333, 0.1667, 0.3445], ["Si", 0.5, 0.5, 0.3445], ["Si", 0.6667, 0.8333, 0.3445], ["Si", 0.5, 1.0, 0.3445], ["Si", 0.6667, 0.3333, 0.3445], ["Si", 0.8333, 0.6667, 0.3445], ["Si", 0.8333, 0.1667, 0.3445], ["C", 0.1667, 0.6667, 0.3319], ["C", 0.3333, 0.0, 0.3319], ["C", 0.1667, 0.1667, 0.3319], ["C", 0.3333, 0.5, 0.3319], ["C", 0.5, 0.8333, 0.3319], ["C", 0.5, 0.3333, 0.3319], ["C", 0.6667, 0.6667, 0.3319], ["C", 0.8333, 0.0, 0.3319], ["C", 0.6667, 0.1667, 0.3319], ["C", 0.8333, 0.5, 0.3319], ["C", 0.0, 0.8333, 0.3319], ["C", 0.0, 0.3333, 0.3319], ["H", 0.1667, 0.6667, 0.3107], ["H", 0.3333, 0.0, 0.3107], ["H", 0.1667, 0.1667, 0.3107], ["H", 0.3333, 0.5, 0.3107], ["H", 0.5, 0.8333, 0.3107], ["H", 0.5, 0.3333, 0.3107], ["H", 0.6667, 0.6667, 0.3107], ["H", 0.8333, 0.0, 0.3107], ["H", 0.6667, 0.1667, 0.3107], ["H", 0.8333, 0.5, 0.3107], ["H", 0.0, 0.8333, 0.3107], ["H", 0.0, 0.3333, 0.3107], ["Si", 0.9983, 0.5037, 0.9972], ["Si", 0.1658, 0.8369, 0.0018], ["Si", 0.0047, 0.998, 0.0019], ["Si", 0.1715, 0.3317, 0.0014], ["Si", 0.3299, 0.665, 0.9979], ["Si", 0.3345, 0.1717, 0.9997], ["Si", 0.5045, 0.5074, 0.0002], ["Si", 0.6614, 0.8282, 0.0009], ["Si", 0.5024, 0.0022, 0.9981], ["Si", 0.6691, 0.3381, 0.9979], ["Si", 0.8358, 0.674, 0.0012], ["Si", 0.837, 0.1668, 0.9967], ["C", 0.1659, 0.6683, 0.0116], ["C", 0.3364, 0.0048, 0.0117], ["C", 0.1679, 0.1657, 0.0138], ["C", 0.3349, 0.5021, 0.0123], ["C", 0.4971, 0.8333, 0.0118], ["C", 0.5015, 0.3372, 0.0114], ["C", 0.6673, 0.6683, 0.014], ["C", 0.8339, 0.9987, 0.0109], ["C", 0.6706, 0.1693, 0.0107], ["C", 0.8338, 0.503, 0.0119], ["C", 0.0023, 0.8351, 0.0148], ["C", 0.0022, 0.335, 0.0105], ["Si", 0.1663, 0.6664, 0.0494], ["Si", 0.3345, 0.0012, 0.0497], ["Si", 0.1671, 0.1664, 0.0507], ["Si", 0.3338, 0.5009, 0.0499], ["Si", 0.4989, 0.8332, 0.0495], ["Si", 0.5006, 0.3341, 0.0495], ["Si", 0.6665, 0.6666, 0.0507], ["Si", 0.8331, 0.0001, 0.0495], ["Si", 0.6678, 0.1673, 0.0489], ["Si", 0.8335, 0.5001, 0.0494], ["Si", 0.0002, 0.8333, 0.0512], ["Si", 0.9996, 0.3337, 0.049], ["C", 0.1667, 0.5, 0.0624], ["C", 0.3333, 0.8333, 0.0624], ["C", 0.1667, 1.0, 0.0624], ["C", 0.3333, 0.3333, 0.0624], ["C", 0.5, 0.6667, 0.0624], ["C", 0.5, 0.1667, 0.0624], ["C", 0.6667, 0.5, 0.0624], ["C", 0.8333, 0.8333, 0.0624], ["C", 0.6667, 1.0, 0.0624], ["C", 0.8333, 0.3333, 0.0624], ["C", 0.0, 0.6667, 0.0624], ["C", 0.0, 0.1667, 0.0624], ["Si", 0.1667, 0.5, 0.1001], ["Si", 0.3333, 0.8333, 0.1001], ["Si", 0.1667, 1.0, 0.1001], ["Si", 0.3333, 0.3333, 0.1001], ["Si", 0.5, 0.6667, 0.1001], ["Si", 0.5, 0.1667, 0.1001], ["Si", 0.6667, 0.5, 0.1001], ["Si", 0.8333, 0.8333, 0.1001], ["Si", 0.6667, 1.0, 0.1001], ["Si", 0.8333, 0.3333, 0.1001], ["Si", 0.0, 0.6667, 0.1001], ["Si", 0.0, 0.1667, 0.1001], ["C", 0.1667, 0.6667, 0.1126], ["C", 0.3333, 0.0, 0.1126], ["C", 0.1667, 0.1667, 0.1126], ["C", 0.3333, 0.5, 0.1126], ["C", 0.5, 0.8333, 0.1126], ["C", 0.5, 0.3333, 0.1126], ["C", 0.6667, 0.6667, 0.1126], ["C", 0.8333, 0.0, 0.1126], ["C", 0.6667, 0.1667, 0.1126], ["C", 0.8333, 0.5, 0.1126], ["C", 0.0, 0.8333, 0.1126], ["C", 0.0, 0.3333, 0.1126], ["Si", 0.1667, 0.6667, 0.1501], ["Si", 0.3333, 0.0, 0.1501], ["Si", 0.1667, 0.1667, 0.1501], ["Si", 0.3333, 0.5, 0.1501], ["Si", 0.5, 0.8333, 0.1501], ["Si", 0.5, 0.3333, 0.1501], ["Si", 0.6667, 0.6667, 0.1501], ["Si", 0.8333, 0.0, 0.1501], ["Si", 0.6667, 0.1667, 0.1501], ["Si", 0.8333, 0.5, 0.1501], ["Si", 0.0, 0.8333, 0.1501], ["Si", 0.0, 0.3333, 0.1501], ["C", 1.0, 0.5, 0.1625], ["C", 0.1667, 0.8333, 0.1625], ["C", 0.0, 0.0, 0.1625], ["C", 0.1667, 0.3333, 0.1625], ["C", 0.3333, 0.6667, 0.1625], ["C", 0.3333, 0.1667, 0.1625], ["C", 0.5, 0.5, 0.1625], ["C", 0.6667, 0.8333, 0.1625], ["C", 0.5, 1.0, 0.1625], ["C", 0.6667, 0.3333, 0.1625], ["C", 0.8333, 0.6667, 0.1625], ["C", 0.8333, 0.1667, 0.1625], ["Si", 1.0, 0.5, 0.2002], ["Si", 0.1667, 0.8333, 0.2002], ["Si", 0.0, 0.0, 0.2002], ["Si", 0.1667, 0.3333, 0.2002], ["Si", 0.3333, 0.6667, 0.2002], ["Si", 0.3333, 0.1667, 0.2002], ["Si", 0.5, 0.5, 0.2002], ["Si", 0.6667, 0.8333, 0.2002], ["Si", 0.5, 1.0, 0.2002], ["Si", 0.6667, 0.3333, 0.2002], ["Si", 0.8333, 0.6667, 0.2002], ["Si", 0.8333, 0.1667, 0.2002], ["C", 0.1667, 0.6667, 0.2127], ["C", 0.3333, 0.0, 0.2127], ["C", 0.1667, 0.1667, 0.2127], ["C", 0.3333, 0.5, 0.2127], ["C", 0.5, 0.8333, 0.2127], ["C", 0.5, 0.3333, 0.2127], ["C", 0.6667, 0.6667, 0.2127], ["C", 0.8333, 0.0, 0.2127], ["C", 0.6667, 0.1667, 0.2127], ["C", 0.8333, 0.5, 0.2127], ["C", 0.0, 0.8333, 0.2127], ["C", 0.0, 0.3333, 0.2127], ["H", 0.1667, 0.6667, 0.234], ["H", 0.3333, 0.0, 0.234], ["H", 0.1667, 0.1667, 0.234], ["H", 0.3333, 0.5, 0.234], ["H", 0.5, 0.8333, 0.234], ["H", 0.5, 0.3333, 0.234], ["H", 0.6667, 0.6667, 0.234], ["H", 0.8333, 0.0, 0.234], ["H", 0.6667, 0.1667, 0.234], ["H", 0.8333, 0.5, 0.234], ["H", 0.0, 0.8333, 0.234], ["H", 0.0, 0.3333, 0.234], ["O", 0.81, 0.9816, 0.8058], ["Ba", 0.336, 0.5941, 0.7897], ["B", 0.0292, 0.5468, 0.8014], ["O", 0.0092, 0.8129, 0.6162], ["O", 0.3811, 0.0478, 0.6166], ["O", 0.4964, 0.5039, 0.5792], ["O", 0.0296, 0.8597, 0.7375], ["Ba", 0.8569, 0.618, 0.7619], ["O", 0.4555, 0.1271, 0.8506], ["Ba", 0.6833, 0.005, 0.6826], ["B", 0.0099, 0.7782, 0.5906], ["Ba", 0.8071, 0.3973, 0.8491], ["O", 0.1144, 0.0407, 0.8436], ["O", 0.1521, 0.8519, 0.9689], ["Ba", 0.0278, 0.4019, 0.7265], ["Ba", 0.0552, 0.2165, 0.8152], ["O", 0.6121, 0.6541, 0.756], ["O", 0.6242, 0.2656, 0.7749], ["B", 0.1134, 0.9524, 0.7575], ["O", 0.9452, 0.6067, 0.8097], ["O", 0.1578, 0.6348, 0.895], ["B", 0.2479, 0.2433, 0.9536], ["Ba", 0.2187, 0.4927, 0.6081], ["O", 0.0644, 0.8949, 0.9286], ["Ba", 0.8227, 0.4922, 0.6844], ["O", 0.8816, 0.2892, 0.6789], ["O", 0.1296, 0.3523, 0.6839], ["Ba", 0.3121, 0.0976, 0.8067], ["O", 0.7763, 0.1812, 0.7542], ["B", 0.7164, 0.271, 0.7547], ["O", 0.5217, 0.5363, 0.9675], ["O", 0.0679, 0.5509, 0.775], ["O", 0.4711, 0.0124, 0.5759], ["Ba", 0.6678, 0.1802, 0.9327], ["O", 0.7442, 0.9357, 0.6413], ["O", 0.3313, 0.1356, 0.5767], ["Ba", 0.4324, 0.3365, 0.7519], ["O", 0.1899, 0.313, 0.9691], ["O", 0.0086, 0.5034, 0.5784], ["O", 0.6674, 0.3454, 0.9658], ["O", 0.6388, 0.6813, 0.9288], ["O", 0.0738, 0.4836, 0.8208], ["Ba", 0.9473, 0.0662, 0.608], ["O", 0.4424, 0.6057, 0.6377], ["O", 0.0982, 0.6459, 0.6967], ["O", 0.8453, 0.709, 0.97], ["O", 0.755, 0.3775, 0.7347], ["Ba", 0.223, 0.768, 0.8485], ["Ba", 0.8404, 0.9468, 0.9337], ["B", 0.0121, 0.3099, 0.6674], ["Ba", 0.7035, 0.6873, 0.6201], ["O", 0.6898, 0.8478, 0.5789], ["O", 0.9922, 0.5067, 0.9652], ["B", 0.5275, 0.0932, 0.87], ["Ba", 0.5161, 0.871, 0.6139], ["Ba", 0.2832, 0.8356, 0.7253], ["B", 0.3897, 0.0598, 0.59], ["Ba", 0.8109, 0.9479, 0.7563], ["B", 0.0774, 0.9074, 0.9552], ["Ba", 0.2415, 0.0916, 0.8892], ["Ba", 0.9018, 0.8291, 0.827], ["O", 0.4496, 0.0235, 0.8931], ["O", 0.0294, 0.9919, 0.9689], ["O", 0.6695, 0.1314, 0.8659], ["O", 0.8751, 0.6969, 0.5773], ["O", 0.6476, 0.3335, 0.5784], ["O", 0.4087, 0.8923, 0.6765], ["Ba", 0.3105, 0.826, 0.933], ["O", 0.6943, 0.4593, 0.6425], ["O", 0.261, 0.045, 0.754], ["O", 0.0467, 0.9454, 0.7819], ["O", 0.3217, 0.1839, 0.9667], ["O", 0.1545, 0.292, 0.5772], ["O", 0.4991, 0.0009, 0.9659], ["Ba", 0.1217, 0.4326, 0.9325], ["O", 0.9146, 0.4306, 0.8985], ["O", 0.3743, 0.5688, 0.7373], ["O", 0.3853, 0.8339, 0.8099], ["B", 0.5974, 0.6681, 0.9542], ["O", 0.0176, 0.2921, 0.6404], ["Ba", 0.2035, 0.8849, 0.6554], ["Ba", 0.4583, 0.3377, 0.6167], ["B", 0.0118, 0.5696, 0.8895], ["O", 0.3443, 0.6965, 0.5772], ["O", 0.6416, 0.8006, 0.9682], ["Ba", 0.8085, 0.5632, 0.9331], ["O", 0.318, 0.6528, 0.9659], ["O", 0.1383, 0.8304, 0.5762], ["O", 0.5741, 0.7982, 0.723], ["O", 0.8427, 0.1555, 0.9642], ["O", 0.8233, 0.1634, 0.5784], ["O", 0.2943, 0.3244, 0.7922], ["B", 0.5219, 0.6745, 0.7383], ["Ba", 0.6205, 0.0523, 0.8101], ["O", 0.9586, 0.6377, 0.8732], ["Ba", 0.3552, 0.6127, 0.6816], ["Ba", 0.8213, 0.3512, 0.6128], ["O", 0.2266, 0.2405, 0.9273]]}, "structure_after_r2scan": {"lattice_angstrom": [[9.228, 5.328, 0.0], [-9.228, 5.328, 0.0], [0.0, 0.0, 50.316]], "sites_fractional": [["Si", 0.999, 0.4993, 0.5462], ["Si", 0.1638, 0.8296, 0.5436], ["Si", 0.9997, 0.0, 0.5363], ["Si", 0.1658, 0.3313, 0.5466], ["Si", 0.3339, 0.6689, 0.5458], ["Si", 0.3351, 0.1621, 0.5436], ["Si", 0.4995, 0.5011, 0.5468], ["Si", 0.6696, 0.8328, 0.5468], ["Si", 0.4978, 0.0014, 0.5434], ["Si", 0.6611, 0.3335, 0.546], ["Si", 0.8355, 0.6664, 0.5444], ["Si", 0.8308, 0.1706, 0.5462], ["C", 0.1654, 0.6655, 0.5323], ["C", 0.3296, 0.9955, 0.5311], ["C", 0.169, 0.1663, 0.5324], ["C", 0.3321, 0.4996, 0.5334], ["C", 0.5034, 0.8355, 0.5331], ["C", 0.4962, 0.3329, 0.5324], ["C", 0.6684, 0.667, 0.5332], ["C", 0.8331, 0.0022, 0.5327], ["C", 0.665, 0.168, 0.5324], ["C", 0.8319, 0.499, 0.5328], ["C", 0.9994, 0.8327, 0.531], ["C", 0.0, 0.3328, 0.5332], ["Si", 0.1667, 0.666, 0.495], ["Si", 0.333, 0.9988, 0.4941], ["Si", 0.1681, 0.1679, 0.4939], ["Si", 0.3327, 0.5, 0.4956], ["Si", 0.5006, 0.8332, 0.4953], ["Si", 0.4997, 0.3336, 0.495], ["Si", 0.6661, 0.6659, 0.4954], ["Si", 0.8322, 0.0004, 0.4942], ["Si", 0.6669, 0.1677, 0.495], ["Si", 0.8324, 0.4991, 0.4952], ["Si", 0.9996, 0.8322, 0.4933], ["Si", 0.0002, 0.3342, 0.4955], ["C", 0.1667, 0.5, 0.4822], ["C", 0.3333, 0.8333, 0.4822], ["C", 0.1667, 1.0, 0.4822], ["C", 0.3333, 0.3333, 0.4822], ["C", 0.5, 0.6667, 0.4822], ["C", 0.5, 0.1667, 0.4822], ["C", 0.6667, 0.5, 0.4822], ["C", 0.8333, 0.8333, 0.4822], ["C", 0.6667, 1.0, 0.4822], ["C", 0.8333, 0.3333, 0.4822], ["C", 0.0, 0.6667, 0.4822], ["C", 0.0, 0.1667, 0.4822], ["Si", 0.1667, 0.5, 0.4446], ["Si", 0.3333, 0.8333, 0.4446], ["Si", 0.1667, 1.0, 0.4446], ["Si", 0.3333, 0.3333, 0.4446], ["Si", 0.5, 0.6667, 0.4446], ["Si", 0.5, 0.1667, 0.4446], ["Si", 0.6667, 0.5, 0.4446], ["Si", 0.8333, 0.8333, 0.4446], ["Si", 0.6667, 1.0, 0.4446], ["Si", 0.8333, 0.3333, 0.4446], ["Si", 0.0, 0.6667, 0.4446], ["Si", 0.0, 0.1667, 0.4446], ["C", 0.1667, 0.6667, 0.432], ["C", 0.3333, 0.0, 0.432], ["C", 0.1667, 0.1667, 0.432], ["C", 0.3333, 0.5, 0.432], ["C", 0.5, 0.8333, 0.432], ["C", 0.5, 0.3333, 0.432], ["C", 0.6667, 0.6667, 0.432], ["C", 0.8333, 0.0, 0.432], ["C", 0.6667, 0.1667, 0.432], ["C", 0.8333, 0.5, 0.432], ["C", 0.0, 0.8333, 0.432], ["C", 0.0, 0.3333, 0.432], ["Si", 0.1667, 0.6667, 0.3945], ["Si", 0.3333, 0.0, 0.3945], ["Si", 0.1667, 0.1667, 0.3945], ["Si", 0.3333, 0.5, 0.3945], ["Si", 0.5, 0.8333, 0.3945], ["Si", 0.5, 0.3333, 0.3945], ["Si", 0.6667, 0.6667, 0.3945], ["Si", 0.8333, 0.0, 0.3945], ["Si", 0.6667, 0.1667, 0.3945], ["Si", 0.8333, 0.5, 0.3945], ["Si", 0.0, 0.8333, 0.3945], ["Si", 0.0, 0.3333, 0.3945], ["C", 1.0, 0.5, 0.3821], ["C", 0.1667, 0.8333, 0.3821], ["C", 0.0, 0.0, 0.3821], ["C", 0.1667, 0.3333, 0.3821], ["C", 0.3333, 0.6667, 0.3821], ["C", 0.3333, 0.1667, 0.3821], ["C", 0.5, 0.5, 0.3821], ["C", 0.6667, 0.8333, 0.3821], ["C", 0.5, 1.0, 0.3821], ["C", 0.6667, 0.3333, 0.3821], ["C", 0.8333, 0.6667, 0.3821], ["C", 0.8333, 0.1667, 0.3821], ["Si", 1.0, 0.5, 0.3445], ["Si", 0.1667, 0.8333, 0.3445], ["Si", 0.0, 0.0, 0.3445], ["Si", 0.1667, 0.3333, 0.3445], ["Si", 0.3333, 0.6667, 0.3445], ["Si", 0.3333, 0.1667, 0.3445], ["Si", 0.5, 0.5, 0.3445], ["Si", 0.6667, 0.8333, 0.3445], ["Si", 0.5, 1.0, 0.3445], ["Si", 0.6667, 0.3333, 0.3445], ["Si", 0.8333, 0.6667, 0.3445], ["Si", 0.8333, 0.1667, 0.3445], ["C", 0.1667, 0.6667, 0.3319], ["C", 0.3333, 0.0, 0.3319], ["C", 0.1667, 0.1667, 0.3319], ["C", 0.3333, 0.5, 0.3319], ["C", 0.5, 0.8333, 0.3319], ["C", 0.5, 0.3333, 0.3319], ["C", 0.6667, 0.6667, 0.3319], ["C", 0.8333, 0.0, 0.3319], ["C", 0.6667, 0.1667, 0.3319], ["C", 0.8333, 0.5, 0.3319], ["C", 0.0, 0.8333, 0.3319], ["C", 0.0, 0.3333, 0.3319], ["H", 0.1667, 0.6667, 0.3107], ["H", 0.3333, 0.0, 0.3107], ["H", 0.1667, 0.1667, 0.3107], ["H", 0.3333, 0.5, 0.3107], ["H", 0.5, 0.8333, 0.3107], ["H", 0.5, 0.3333, 0.3107], ["H", 0.6667, 0.6667, 0.3107], ["H", 0.8333, 0.0, 0.3107], ["H", 0.6667, 0.1667, 0.3107], ["H", 0.8333, 0.5, 0.3107], ["H", 0.0, 0.8333, 0.3107], ["H", 0.0, 0.3333, 0.3107], ["Si", 0.9995, 0.5038, 0.9975], ["Si", 0.1664, 0.8372, 0.0021], ["Si", 0.0044, 0.9992, 0.0019], ["Si", 0.1718, 0.3316, 0.0013], ["Si", 0.3307, 0.6646, 0.9984], ["Si", 0.3333, 0.1707, 0.9995], ["Si", 0.5063, 0.5079, 1.0], ["Si", 0.6629, 0.83, 0.001], ["Si", 0.5025, 0.0021, 0.9986], ["Si", 0.6688, 0.3386, 0.9982], ["Si", 0.8425, 0.6779, 0.0013], ["Si", 0.8375, 0.1679, 0.9972], ["C", 0.1669, 0.6685, 0.0117], ["C", 0.3367, 0.0049, 0.0117], ["C", 0.1679, 0.1661, 0.0137], ["C", 0.3363, 0.5017, 0.0122], ["C", 0.4982, 0.8333, 0.0119], ["C", 0.501, 0.3368, 0.0112], ["C", 0.6709, 0.6696, 0.0133], ["C", 0.834, 0.9996, 0.0111], ["C", 0.6707, 0.1701, 0.0107], ["C", 0.8348, 0.5042, 0.0116], ["C", 0.004, 0.8373, 0.0153], ["C", 0.0033, 0.3357, 0.0106], ["Si", 0.1664, 0.6664, 0.0495], ["Si", 0.3345, 0.0014, 0.0497], ["Si", 0.1671, 0.1663, 0.0506], ["Si", 0.334, 0.5007, 0.0498], ["Si", 0.4991, 0.8332, 0.0496], ["Si", 0.5002, 0.334, 0.0494], ["Si", 0.6673, 0.6667, 0.0504], ["Si", 0.8331, 0.0001, 0.0496], ["Si", 0.6678, 0.1675, 0.0489], ["Si", 0.8337, 0.5006, 0.0494], ["Si", 0.0005, 0.8337, 0.0514], ["Si", 1.0, 0.3338, 0.0491], ["C", 0.1667, 0.5, 0.0624], ["C", 0.3333, 0.8333, 0.0624], ["C", 0.1667, 1.0, 0.0624], ["C", 0.3333, 0.3333, 0.0624], ["C", 0.5, 0.6667, 0.0624], ["C", 0.5, 0.1667, 0.0624], ["C", 0.6667, 0.5, 0.0624], ["C", 0.8333, 0.8333, 0.0624], ["C", 0.6667, 1.0, 0.0624], ["C", 0.8333, 0.3333, 0.0624], ["C", 0.0, 0.6667, 0.0624], ["C", 0.0, 0.1667, 0.0624], ["Si", 0.1667, 0.5, 0.1001], ["Si", 0.3333, 0.8333, 0.1001], ["Si", 0.1667, 1.0, 0.1001], ["Si", 0.3333, 0.3333, 0.1001], ["Si", 0.5, 0.6667, 0.1001], ["Si", 0.5, 0.1667, 0.1001], ["Si", 0.6667, 0.5, 0.1001], ["Si", 0.8333, 0.8333, 0.1001], ["Si", 0.6667, 1.0, 0.1001], ["Si", 0.8333, 0.3333, 0.1001], ["Si", 0.0, 0.6667, 0.1001], ["Si", 0.0, 0.1667, 0.1001], ["C", 0.1667, 0.6667, 0.1126], ["C", 0.3333, 0.0, 0.1126], ["C", 0.1667, 0.1667, 0.1126], ["C", 0.3333, 0.5, 0.1126], ["C", 0.5, 0.8333, 0.1126], ["C", 0.5, 0.3333, 0.1126], ["C", 0.6667, 0.6667, 0.1126], ["C", 0.8333, 0.0, 0.1126], ["C", 0.6667, 0.1667, 0.1126], ["C", 0.8333, 0.5, 0.1126], ["C", 0.0, 0.8333, 0.1126], ["C", 0.0, 0.3333, 0.1126], ["Si", 0.1667, 0.6667, 0.1501], ["Si", 0.3333, 0.0, 0.1501], ["Si", 0.1667, 0.1667, 0.1501], ["Si", 0.3333, 0.5, 0.1501], ["Si", 0.5, 0.8333, 0.1501], ["Si", 0.5, 0.3333, 0.1501], ["Si", 0.6667, 0.6667, 0.1501], ["Si", 0.8333, 0.0, 0.1501], ["Si", 0.6667, 0.1667, 0.1501], ["Si", 0.8333, 0.5, 0.1501], ["Si", 0.0, 0.8333, 0.1501], ["Si", 0.0, 0.3333, 0.1501], ["C", 1.0, 0.5, 0.1625], ["C", 0.1667, 0.8333, 0.1625], ["C", 0.0, 0.0, 0.1625], ["C", 0.1667, 0.3333, 0.1625], ["C", 0.3333, 0.6667, 0.1625], ["C", 0.3333, 0.1667, 0.1625], ["C", 0.5, 0.5, 0.1625], ["C", 0.6667, 0.8333, 0.1625], ["C", 0.5, 1.0, 0.1625], ["C", 0.6667, 0.3333, 0.1625], ["C", 0.8333, 0.6667, 0.1625], ["C", 0.8333, 0.1667, 0.1625], ["Si", 1.0, 0.5, 0.2002], ["Si", 0.1667, 0.8333, 0.2002], ["Si", 0.0, 0.0, 0.2002], ["Si", 0.1667, 0.3333, 0.2002], ["Si", 0.3333, 0.6667, 0.2002], ["Si", 0.3333, 0.1667, 0.2002], ["Si", 0.5, 0.5, 0.2002], ["Si", 0.6667, 0.8333, 0.2002], ["Si", 0.5, 1.0, 0.2002], ["Si", 0.6667, 0.3333, 0.2002], ["Si", 0.8333, 0.6667, 0.2002], ["Si", 0.8333, 0.1667, 0.2002], ["C", 0.1667, 0.6667, 0.2127], ["C", 0.3333, 0.0, 0.2127], ["C", 0.1667, 0.1667, 0.2127], ["C", 0.3333, 0.5, 0.2127], ["C", 0.5, 0.8333, 0.2127], ["C", 0.5, 0.3333, 0.2127], ["C", 0.6667, 0.6667, 0.2127], ["C", 0.8333, 0.0, 0.2127], ["C", 0.6667, 0.1667, 0.2127], ["C", 0.8333, 0.5, 0.2127], ["C", 0.0, 0.8333, 0.2127], ["C", 0.0, 0.3333, 0.2127], ["H", 0.1667, 0.6667, 0.234], ["H", 0.3333, 0.0, 0.234], ["H", 0.1667, 0.1667, 0.234], ["H", 0.3333, 0.5, 0.234], ["H", 0.5, 0.8333, 0.234], ["H", 0.5, 0.3333, 0.234], ["H", 0.6667, 0.6667, 0.234], ["H", 0.8333, 0.0, 0.234], ["H", 0.6667, 0.1667, 0.234], ["H", 0.8333, 0.5, 0.234], ["H", 0.0, 0.8333, 0.234], ["H", 0.0, 0.3333, 0.234], ["O", 0.8268, 0.946, 0.805], ["Ba", 0.3379, 0.5629, 0.7869], ["B", 0.0221, 0.5019, 0.7983], ["O", 0.0085, 0.7397, 0.6173], ["O", 0.3921, 0.0568, 0.6165], ["O", 0.5076, 0.5083, 0.5786], ["O", 0.0414, 0.8772, 0.7348], ["Ba", 0.8968, 0.6078, 0.7542], ["O", 0.4838, 0.082, 0.8474], ["Ba", 0.6702, 0.9739, 0.6808], ["B", 0.0098, 0.744, 0.5904], ["Ba", 0.8293, 0.3833, 0.8489], ["O", 0.1343, 0.019, 0.8438], ["O", 0.1454, 0.8464, 0.9695], ["Ba", 0.0113, 0.3569, 0.7266], ["Ba", 0.0696, 0.1809, 0.814], ["O", 0.6459, 0.6285, 0.7497], ["O", 0.6053, 0.2057, 0.7772], ["B", 0.1328, 0.9487, 0.7558], ["O", 0.9327, 0.5582, 0.8045], ["O", 0.1741, 0.644, 0.8951], ["B", 0.2333, 0.2283, 0.9538], ["Ba", 0.1853, 0.4954, 0.6098], ["O", 0.027, 0.8565, 0.9299], ["Ba", 0.7854, 0.4459, 0.6859], ["O", 0.8632, 0.2567, 0.6791], ["O", 0.1169, 0.3366, 0.6807], ["Ba", 0.3408, 0.0861, 0.805], ["O", 0.7746, 0.1459, 0.7565], ["B", 0.7029, 0.2252, 0.7572], ["O", 0.5286, 0.5401, 0.9671], ["O", 0.0811, 0.5209, 0.7729], ["O", 0.474, 0.0104, 0.5761], ["Ba", 0.6629, 0.1779, 0.934], ["O", 0.7431, 0.9094, 0.6405], ["O", 0.3327, 0.134, 0.5766], ["Ba", 0.4586, 0.3189, 0.7499], ["O", 0.1865, 0.3094, 0.9689], ["O", 0.9979, 0.5041, 0.5782], ["O", 0.6671, 0.3484, 0.966], ["O", 0.6354, 0.6857, 0.9282], ["O", 0.0522, 0.4259, 0.8174], ["Ba", 0.9361, 0.0586, 0.6053], ["O", 0.4277, 0.5819, 0.6356], ["O", 0.0457, 0.5966, 0.7094], ["O", 0.8759, 0.7287, 0.9695], ["O", 0.7313, 0.3298, 0.7373], ["Ba", 0.2794, 0.7919, 0.8518], ["Ba", 0.8428, 0.9598, 0.9337], ["B", 0.9924, 0.2857, 0.6658], ["Ba", 0.7049, 0.6683, 0.6189], ["O", 0.6921, 0.8456, 0.5786], ["O", 0.9926, 0.5067, 0.9653], ["B", 0.5414, 0.0797, 0.8722], ["Ba", 0.5125, 0.8513, 0.612], ["Ba", 0.2721, 0.814, 0.7222], ["B", 0.3986, 0.0653, 0.5896], ["Ba", 0.8229, 0.9189, 0.755], ["B", 0.0304, 0.8621, 0.9579], ["Ba", 0.2086, 0.0452, 0.8934], ["Ba", 0.9282, 0.7949, 0.8256], ["O", 0.4428, 0.0123, 0.8932], ["O", 0.0221, 0.9873, 0.969], ["O", 0.6878, 0.1397, 0.8753], ["O", 0.8756, 0.6915, 0.577], ["O", 0.6427, 0.3291, 0.5777], ["O", 0.3796, 0.8515, 0.6747], ["Ba", 0.3052, 0.8228, 0.9359], ["O", 0.6632, 0.4334, 0.6444], ["O", 0.2808, 0.0307, 0.7519], ["O", 0.0727, 0.9266, 0.7812], ["O", 0.3176, 0.1798, 0.9663], ["O", 0.1628, 0.3054, 0.5784], ["O", 0.499, 0.9992, 0.9663], ["Ba", 0.1203, 0.4344, 0.9337], ["O", 0.9238, 0.4572, 0.8974], ["O", 0.3999, 0.535, 0.735], ["O", 0.4111, 0.795, 0.8113], ["B", 0.5967, 0.672, 0.9539], ["O", 0.9899, 0.2669, 0.6387], ["Ba", 0.2092, 0.8963, 0.6501], ["Ba", 0.4245, 0.3363, 0.6152], ["B", 0.0322, 0.5872, 0.8871], ["O", 0.3376, 0.6824, 0.5774], ["O", 0.6464, 0.8041, 0.968], ["Ba", 0.799, 0.5573, 0.9328], ["O", 0.3192, 0.6497, 0.9663], ["O", 0.1389, 0.8243, 0.5765], ["O", 0.585, 0.7717, 0.7206], ["O", 0.8431, 0.1586, 0.9645], ["O", 0.8218, 0.1644, 0.5782], ["O", 0.3171, 0.3065, 0.7914], ["B", 0.5445, 0.646, 0.7348], ["Ba", 0.6404, 0.0203, 0.8094], ["O", 0.9968, 0.652, 0.8666], ["Ba", 0.3578, 0.5823, 0.6807], ["Ba", 0.7995, 0.3425, 0.6124], ["O", 0.2005, 0.2154, 0.9275]]}, "definitions": "The barrier for holes is the channel's valence edge less the insulator's, and that for electrons is the insulator's conduction edge less the channel's. By our own rule, the glass's valence edge passes over one filled level for every 20 anions, which in oxides usually puts it 0.2 to 0.7 eV under the highest, and with nitrogen can put it further. Its conduction edge passes over up to as many empty levels that are spread over fewer than ten atoms.", "run_times": ["r²SCAN and HSE06 on the channel's crystal (8 atoms): 8 s on 16 vCPUs (Intel Xeon).", "melt, quench and vibrations of the glass with PET-MAD, 6 runs (101 atoms): 914 to 1,956 s each on 4 vCPUs (AMD EPYC, Intel Xeon).", "r²SCAN relaxation of the glass in the DFT code, 6 runs (101 atoms): 551 to 1,514 s each on 16 vCPUs (Intel Xeon).", "levels of the glass in the DFT code, once with HSE06 and twice with dielectric-dependent PBE0, 6 runs (101 atoms): 337 to 526 s each on 16 vCPUs (Intel Xeon).", "melt and quench of the insulator on the channel with PET-MAD, 10 runs (266 atoms): 547 to 7,737 s each on 16 vCPUs (AMD EPYC, Intel Xeon).", "r²SCAN relaxation of the stack in the DFT code, 10 runs (362 atoms): 236 to 728 s each on 16 vCPUs (Intel Xeon)."]}